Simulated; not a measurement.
{"formula": "Y2Ni3Si5", "space_group": "Ibam", "property": "surface energy and work function", "of": {"face": "(0 2 1)", "termination": "Y2Ni3Si5, with Y2Ni3Si5 at 1.97 Å beneath it as cut"}, "method": {"name": "r²SCAN on a slab", "program": "dft", "known_error": "In our r²SCAN tests, work functions were 0.2 eV too low on average and up to 0.7 (37 faces of 16 crystals), and five elements' mean surface energies within 21% of measurement; compounds' are untested."}, "notes": ["The slab has no spin, so any moment that Ni would take up at the face is left out.", "The surface stress is rough: in our test on one face of a metal, it went from 0.8 to 1.9 N/m with the mesh and the thickness.", "The cut breaks 18.6 Y–Si (2.85 to 3.11 Å), 13.3 Y–Ni (2.97 to 3.22 Å), 10.6 Ni–Si (2.29 to 2.61 Å), 2.7 Si–Si (2.46 Å) and 1.3 Ni–Ni (2.82 Å) bonds per nm², for the two new faces together.", "The slab is bare and stoichiometric. A learned potential (PET-OMat) chose its cut and starting positions, from which r²SCAN relaxed it. A reconstruction may have been missed, and no other thickness was tried."], "values": {"surface_energy_J_per_m2": 1.54, "work_function_eV": 4.23, "tensile_surface_stress_averaged_over_directions_N_per_m": 2.3, "outer_atoms_move_out_from_slab_middle_A": {"Si": {"least": 0.02, "greatest": 0.15}, "Ni": {"least": -0.31, "greatest": -0.03}, "Y": -0.05}}, "structure": {"cell": {"a": 9.553, "b": 11.052, "c": 5.637}, "sites": [["Y", "8j", 0.2371, 0.3693, 0], ["Ni", "4a", 0, 0, 0.25], ["Ni", "8j", 0.1136, 0.6334, 0], ["Si", "4b", 0.5, 0, 0.25], ["Si", "8g", 0, 0.236, 0.25], ["Si", "8j", 0.1503, 0.108, 0]], "relaxed_in": "r²SCAN", "starting_structure": "a calculated one from the Materials Project", "slab": {"atoms": 120, "thickness_A": 11.8, "surface_cell": {"a": 9.55, "b": 15.79, "gamma": 90.0}}}, "ground_state": {"method": "r²SCAN", "program": "dft", "energy_above_hull_meV_per_atom": 0, "magnetic_order": "none"}, "run_times": {"this_property": ["The learned potential PET-OMat, first guess at the structure, which DFT may not use (20 atoms): 12 s on 4 vCPUs (AMD EPYC).", "The learned potential PET-OMat, screening and relaxations of candidate slabs, 4 runs: from 14 s (at most 112 atoms) to 2.8 min (at most 112 atoms, 13 faces) on 16 vCPUs (Intel Xeon), summing to 5.8 min.", "r²SCAN relaxation in a fixed cell, 2 runs (cell with vacuum, 5 steps): 6 s (60 atoms, 25 k-points) and 8 s (120 atoms, 12 k-points) on one H100 GPU.", "r²SCAN relaxation in a fixed cell, 2 runs (cell with vacuum): 44 s (40 atoms, 49 k-points, 5 steps) and 6.5 min (80 atoms, 20 k-points, 6 steps) on 16 vCPUs.", "r²SCAN single point, 7 runs: from 57 s (20 atoms, 900 k-points) to 4.5 min (40 atoms, 315 k-points) on 16 vCPUs, summing to 16 min.", "r²SCAN single point (20 atoms, 686 k-points): 86 s on 4 vCPUs (Intel Xeon 6975P-C).", "Together these used 7.8 vCPU-hours and 14 s of an H100.", "These runs were for 4 cuts of its faces together."]}}